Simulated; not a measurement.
{"formula": "Ba2AgPuO6", "space_group": "I4/m", "property": "electric field gradients and quadrupole couplings", "method": {"name": "r²SCAN+U (U = 1 eV on Pu)", "program": "dft", "known_error": "In our tests on 74 crystals, none a known magnet or with a U, 83 quadrupole couplings lay typically 10% from the measured ones, but small ones can be far off, and in four salts with nearly degenerate d orbitals Fe's Mössbauer splittings were mostly 1.6 to 3 times too large."}, "notes": ["The gradients are for atoms at rest. Vzz is the tensor's principal value of largest size. A coupling is the size of eQVzz/h, for the isotope's tabulated quadrupole moment Q (Stone, IAEA, INDC(NDS)-0833, 2021). A site's number counts its element's sites in the structure's order.", "Spin–orbit coupling is left out, which can move the gradients at and beside Pu. In our tests it moved some heavy elements' by next to nothing, and Bi's in Bi₂Se₃ by over half.", "The gradients are those of the magnetic state, whose order, uneven filling of the orbitals or slight distortion can give a site a gradient or an asymmetry that the structure's symmetry forbids. Where it makes a site's atoms differ, the largest is given. An NQR line leaves out the hyperfine field of that order, which would split it.", "The remaining notes are on the crystal's structure and ground state.", "With spin–orbit coupling a gap in r²SCAN+U is usually too narrow, so it needn't be nearer the real one than the gap without.", "r²SCAN+U can choose the wrong magnetic order, or give one to a crystal that really has none."], "caution": "The crystal's structure or ground state is in some doubt; see the notes after the results.", "structure": {"cell": {"a": 6.031, "c": 8.77}, "sites": [["Ag", "2a", 0, 0, 0], ["Ba", "4d", 0, 0.5, 0.25], ["Pu", "2b", 0, 0, 0.5], ["O", "4e", 0, 0, 0.2701], ["O", "8h", 0.2172, 0.3242, 0]], "relaxed_in": "r²SCAN+U (U = 1 eV on Pu)", "starting_structure": "a calculated one, made by putting other elements into a structure from the Materials Project or the Crystallography Open Database and relaxing it with the learned potential PET-OMat"}, "values": {"sites": {"Ag": {"Vzz_1e21_V_per_m2": 0.72, "asymmetry": 0.07}, "Ba": {"Vzz_1e21_V_per_m2": -10.2, "asymmetry": 0.0, "isotope": "137Ba", "quadrupole_coupling_size_MHz": 58.0, "highest_NQR_line_MHz": 29.0}, "Pu": {"Vzz_1e21_V_per_m2": null}, "O1": {"Vzz_1e21_V_per_m2": 5.63, "asymmetry": 0.0, "Vzz_axis": "along c (towards a neighbouring Pu)", "isotope": "17O", "quadrupole_coupling_size_MHz": 3.48, "highest_NQR_line_MHz": 1.05}, "O2": {"Vzz_1e21_V_per_m2": 5.88, "asymmetry": 0.0, "Vzz_axis": "at right angles to c (towards a neighbouring Pu)", "isotope": "17O", "quadrupole_coupling_size_MHz": 3.64, "highest_NQR_line_MHz": 1.09}}}, "ground_state": {"method": "r²SCAN+U", "program": "dft", "energy_above_hull_meV_per_atom": 0, "magnetic_order": "antiferromagnetic"}, "notes_on_the_results": {"notes": ["In 10²¹ V/m², Vzz comes out as +0.61 (asymmetry 0.37) at Pu. That isn't given as a value, since the f shell may be partly filled, and this calculation can't be relied on for which of its orbitals are filled.", "By Löwdin's projections, O1's p orbital along the axis of Vzz holds 1.50 electrons, and the two across it 1.64 each on average; O2's p orbital along the axis of Vzz holds 1.49 electrons, and the two across it 1.64 each on average. These counts move charge from anions to cations, so they compare only between sites with like neighbours, and to about 0.03 electron. In our tests an imbalance of under 0.2 electron followed the gradient poorly.", "The remaining notes are on the crystal's structure and ground state.", "The ground state's moments on plutonium are the spins alone, without the orbital moments that spin–orbit coupling brings. The real moments on plutonium, and their order, may be quite different, or they may vanish.", "The electrons with a U may settle in several states, and this is the lowest that a search found in this cell."]}, "run_times": {"this_property": ["r²SCAN+U single point with electric field gradients (20 atoms, 108 k-points, spin-polarised): 39 s on 16 vCPUs (AMD EPYC).", "r²SCAN+U single point (20 atoms, 108 k-points, spin-polarised): 44 s on 16 vCPUs (AMD EPYC).", "Together these used 22 vCPU-minutes."]}}